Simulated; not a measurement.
{"formula": "Mn2O(PO4)", "space_group": "P-1", "property": "altermagnetism and spin splitting", "method": {"name": "r²SCAN+U (U = 1.7 eV on Mn)", "program": "dft", "known_error": "Its classing of a given order agreed with a second analysis for all 137 antiferromagnets in our tests, so it is as sure as the calculated order and structure."}, "notes": ["The remaining notes are on the crystal's structure and ground state.", "In our tests on oxides, the gap in r²SCAN with a U missed measured ones by 0.5 eV on average, and was about as often too wide as too narrow.", "r²SCAN+U can choose the wrong magnetic order, or give one to a crystal that really has none."], "structure": {"cell": {"a": 6.098, "b": 7.302, "c": 8.474, "alpha": 74.4, "beta": 88.14, "gamma": 80.71}, "sites": [["Mn", "2i", 0.0251, 0.3289, 0.2949], ["Mn", "2i", 0.1445, 0.8884, 0.3775], ["Mn", "2i", 0.3066, 0.137, 0.0474], ["Mn", "2i", 0.4635, 0.7128, 0.6985], ["P", "2i", 0.2167, 0.6966, 0.0662], ["P", "2i", 0.2907, 0.2889, 0.6634], ["O", "2i", 0.017, 0.7077, 0.9585], ["O", "2i", 0.0759, 0.2886, 0.5681], ["O", "2i", 0.1495, 0.8642, 0.6081], ["O", "2i", 0.1841, 0.8655, 0.1489], ["O", "2i", 0.2412, 0.5065, 0.2069], ["O", "2i", 0.248, 0.4803, 0.7182], ["O", "2i", 0.2704, 0.1265, 0.3022], ["O", "2i", 0.3269, 0.1171, 0.814], ["O", "2i", 0.4258, 0.7073, 0.9616], ["O", "2i", 0.4931, 0.2855, 0.553]], "relaxed_in": "r²SCAN+U (U = 1.7 eV on Mn)", "starting_structure": "a calculated one from the Materials Project"}, "values": {"is_altermagnet": false, "largest_spin_moment_within_a_sphere_μB": 4.19}, "ground_state": {"method": "r²SCAN+U", "program": "dft", "energy_above_hull_meV_per_atom": 0, "magnetic_order": "antiferromagnetic"}, "notes_on_the_results": {"notes": ["In the calculated order, spins are parallel out to 3.04 Å, and opposed in all of the Mn3–Mn3 pairs at 3.07 Å and in none of the Mn1–Mn4 pairs at 3.08 Å. An element's sites are numbered as they come in the structure. The real crystal's pattern can be another.", "It isn't an altermagnet, since a translation takes one spin's atoms to the other's, which makes the two spins' bands the same at every k-point. None of the orders that were searched is one."]}}